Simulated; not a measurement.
{"formula": "PtO2", "space_group": "Pnnm", "property": "point defect", "of": {"defect": "interstitial Li"}, "method": {"name": "r²SCAN supercell at one k-point, searched from several starting structures in PBEsol, corrected for its size, and set against HSE06's band edges", "program": "VASP 6.6.1, with our DFT code for the band edges and the permittivity, and pydefect 0.10.1 for the correction", "known_error": "This sort of defect wasn't checked systematically, but donors' levels deeper than 0.1 eV were 0.4 eV from measured ones on average, and anion vacancies' 0.6 eV; formation energies were 0.5 eV off for Schottky and Frenkel pairs, nearly all in halides, and a like calculation of neutral oxygen vacancies was 0.8 eV off."}, "notes": ["Charges from +1 to −1 were calculated, in a supercell of 78 atoms whose images lie 9.6 Å apart. There, at one mean-value k-point, away from Γ, VASP relaxed eight defect structures with PBEsol, and then, with r²SCAN, the best at each charge that the defect held. A relaxation stops, often at its first step in the second functional, once it is predicted to gain under 4 meV more in the first or 8 meV in the second, and that gain is counted. One that runs out of steps may have up to 50 meV left. The size correction (after Kumagai and Oba) uses a static permittivity of 14.7 to 15.2 by axis.", "Only the nearest neighbours are listed, so longer bonds may be left out.", "The remaining notes are on the crystal's structure and ground state.", "The measured crystal that matches it was made under high pressure, and may be only metastable at normal pressure."], "caution": "Some of these results are doubtful; see the notes after them.", "structure": {"cell": {"a": 4.53, "b": 4.51, "c": 3.147}, "sites": [["Pt", "2a", 0, 0, 0], ["O", "4g", 0.2621, 0.3578, 0]], "relaxed_in": "r²SCAN", "starting_structure": "a measured one from the Crystallography Open Database"}, "values": {"host_band_gap_eV": 2.04, "stable_charges": [1, 0], "further_charges_may_be_stable": true, "transition_levels": [{"charges": "+1/0", "above_valence_band_eV": null, "below_conduction_band_eV": null}], "formation_energy_with_fermi_level_at_valence_band_top_eV": {"+1": 0.27, "0": null}, "formation_energy_with_fermi_level_in_mid_gap_eV": 1.29, "growth_for_these_energies": {"chemical_potentials_from_elements_at_0_K_eV": {"Li": -3.45}, "in_equilibrium_with": ["solid Pt₃O₄ from the Materials Project", "solid Li₃Pt₁₂O₁₆ (structure by analogy)"]}}, "ground_state": {"method": "r²SCAN", "program": "our DFT code", "energy_above_hull_meV_per_atom": 0, "magnetic_order": "none"}, "notes_on_the_results": {"notes": ["Aligned by the mean electrostatic potential, HSE06's valence-band top lies 0.93 eV below r²SCAN's, and its conduction-band bottom 0.34 eV above r²SCAN's, whose gap is 0.78 eV with the supercell's settings. These values leave out spin–orbit coupling, which hardly changes the ground state's gap. Unless it is said below, a deep level stays put while those edges move, so its depth changes by that edge's shift.", "The level (+1/0) isn't settled: at a charge of 0, no state was found that holds its electron, but with a calculated band mass of 2.8 free-electron masses that would be bound too tightly for a hydrogen-like model. It isn't known whether the defect can turn negative.", "At a charge of +1, it has 6 O at 1.91 to 2.08 Å.", "By these energies the crystal can't form from O₂ at 1000 K and 1 bar (−1.10 eV for O), so the growth that needs the least of that gas is taken, whether or not it is the best. From its element at 0 K, whatever else that would form, it costs 3.45 eV less.", "These further numbers aren't settled. With a calculated band mass of 2.8 free-electron masses, a hydrogen-like model would bind the electron at a charge of 0 by roughly 0.17 eV, though it doesn't hold for so tight an orbit.", "These numbers aren't settled, and are only for information. With the Fermi level at the valence-band top, the formation energy came out at 2.15 eV or less at a charge of 0. A bound isn't a run's energy, but that of the next charge with a weakly bound carrier added.", "The remaining notes are on the crystal's structure and ground state.", "In our tests on compounds of Rh, Ir, Pd, Pt or Au with oxygen or a halogen, so narrow a gap in r²SCAN was typically 45 to 65% narrower than HSE06's, which may itself be too wide."]}, "run_times": {"this_property": ["Our DFT code, r²SCAN single point (6 atoms, 175 k-points): 6 s on 4 vCPUs (AMD EPYC).", "Our DFT code, HSE06 single point with band energies (6 atoms, 250 k-points, bands at 10 k-points): 53 s on 16 vCPUs (AMD EPYC).", "Our DFT code, r²SCAN single point with band energies (6 atoms, 441 k-points, bands at 4 k-points): 6 s on 4 vCPUs (AMD EPYC).", "Our DFT code, r²SCAN DFPT Γ-point phonons, permittivity and Born charges with their ground state (6 atoms, 350 k-points, further k-points of its own for the field's response): 16 s on 16 vCPUs (AMD EPYC).", "pydefect, finite-size charge corrections, 8 runs: 2 to 3 s each on 4 vCPUs (AMD EPYC), summing to 21 s.", "Its runs, timed or not, include those on the perfect crystal, and any on an element, but not those behind its hull of competing phases."]}}